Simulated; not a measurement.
{"formula": "CrSe", "space_group": "P6_3/mmc", "property": "orbital make-up of the electronic states", "method": {"name": "r²SCAN, with Löwdin's projections of the states", "program": "our DFT code", "known_error": "In our tests on 61 crystals, our DFT code and VASP agreed within 0.05 eV on a centre and 1 point on a share nine times in ten, but another choice of orbitals often changes a share by 10 to 60% of itself, and typically moves a centre by 0.1 eV, or by 0.3 for an early metal's d and 0.7 for a metal's p."}, "notes": ["Our DFT code projects the states on free atoms' orbitals, made orthogonal by Löwdin's method, and our own script averages over energy, so counts and shares are approximate.", "A shell's centre is the mean energy of the middle 80% of its filled states, over all its element's atoms, and its marks are the means around their 10% and 90% points. Its count includes its share of the bonds, so a formally empty shell has one too.", "Energies are from the Fermi level, and states are counted down to −17 eV. A shell may have gaps between its marks, so its centre is a mean and needn't be a level. Weight in a distant band can pull a mark far out, and the centre too.", "Densities of states are of both spins, and are converged to about 5%, except beside narrow peaks and in dips. Those at the Fermi level are averaged over about 0.1 eV, so beside a steep edge they take in its tail.", "The rest of the states lies in shells that aren't named, such as most elements' outer s, or in no orbital, as between the atoms. Most metals' empty p shells aren't projected on, so their neighbours' counts and shares take in part of that weight.", "These states are calculated without spin–orbit coupling, which would split Se 4p.", "The remaining notes are on the crystal's structure and ground state.", "A real form can lie above another if it is made at high pressure or temperature. DFT can also misrank two forms, as r²SCAN puts rutile above anatase, and hcp Co above bcc.", "Without a U, r²SCAN can turn an insulating sulfide or selenide with moments into a metal, as r²SCAN did GaV₄S₈ in our tests, though most such metals had no gap in HSE06 either.", "r²SCAN can give a metal moments that are too large, or that the real one lacks, and can choose the wrong order.", "r²SCAN's large moments on Cr made several metals' volumes over 5% too large in our tests.", "r²SCAN puts the magnetic metals Cr, Fe and Co too low in energy beside many of their compounds, so this crystal's energy above the hull may be too high."], "caution": "The crystal's structure or ground state is in some doubt; see the notes after the results.", "values": {"filled_shells": {"Cr 3d": {"electrons_per_atom": 4.8, "centre_eV": -2.38, "lower_mark_eV": -5.0, "upper_mark_eV": -0.9}, "Se 4p": {"electrons_per_atom": 4.8, "centre_eV": -4.48, "lower_mark_eV": -6.2, "upper_mark_eV": -2.4}}, "states_at_the_fermi_level_per_eV_per_atom": 0.32, "mean_states_per_eV_per_atom_in_ranges_from_the_fermi_level": {"−1.5 to 0 eV": 0.46, "−0.3 to 0 eV": 0.31, "0 to 0.3 eV": 0.44, "0 to 1.5 eV": 0.47}, "shares_at_the_fermi_level_percent": {"Cr 3d": 59, "Se 4p": 31, "the rest": 10}, "states_at_the_fermi_level_per_eV_per_atom_of_its_element": {"Cr 3d": 0.37, "Se 4p": 0.2}}, "structure": {"cell": {"a": 3.779, "c": 6.226}, "sites": [["Cr", "2a", 0, 0, 0], ["Se", "2c", "1/3", "2/3", 0.25]], "relaxed_in": "r²SCAN", "starting_structure": "a measured one from the Crystallography Open Database"}, "ground_state": {"method": "r²SCAN", "program": "our DFT code", "energy_above_hull_meV_per_atom": 38, "magnetic_order": "ferromagnetic"}, "notes_on_the_results": {"notes": ["Within 1.5 eV of the Fermi level the density of states, per eV and atom and averaged over about 0.1 eV, is highest (0.97) at the lower end of that range. Within 1.5 eV of the Fermi level it is lowest (0.25) at −0.10 eV.", "The remaining notes are on the crystal's structure and ground state.", "Its volume ends 7% larger than in the measured structure from which it began, which is beyond the usual error.", "Another structure of this formula, one built by analogy with a form of MnSe, in space group Fm-3m, lies 9 meV per atom below the crystal.", "The Cr ions lie on a symmetry axis and, by a rough count from the net moment, may have their d level partly filled, and no run started from a Jahn–Teller distortion that alternates from ion to ion. So r²SCAN could have missed a gap that needs such a distortion, or an order of the orbitals or charges."]}, "run_times": {"this_property": ["Our DFT code, r²SCAN single point with density of states (4 atoms, 726 k-points, 4,400-point k-mesh for the density of states, spin-polarised): 35 s on 4 vCPUs (AMD EPYC)."]}}